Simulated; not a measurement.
{"formula": "Ti3W", "space_group": "Fm-3m", "property": "phonon-limited electrical resistivity", "method": {"name": "An attempt at harmonic phonons and their coupling to each spin's electrons by linear response in PBEsol, without spin–orbit coupling", "program": "dft", "known_error": "It leaves out magnons and disorder of the spins, and in our tests it gave 0.24 to 0.79 times the measured resistivities of seven magnets that are ordered at 300 K, and Fe's current a polarisation of 21%, against 77% measured in a film (arXiv:2412.20531)."}, "notes": ["It's in PBEsol since the DFT code's linear response in r²SCAN doesn't take magnets.", "The remaining notes are on the crystal's structure and ground state.", "r²SCAN can give a metal moments that are too large, or that the real one lacks, and can choose the wrong order."], "values": {"resistivity_300K_microohm_cm": null}, "structure": {"cell": {"a": 6.418}, "sites": [["Ti", "4a", 0, 0, 0], ["Ti", "8c", 0.25, 0.25, 0.25], ["W", "4b", 0.5, 0.5, 0.5]], "relaxed_in": "r²SCAN", "starting_structure": "an ordered model of a disordered alloy, made by putting other elements into a structure from the Materials Project or the Crystallography Open Database and relaxing it with the learned potential PET-OMat"}, "ground_state": {"method": "r²SCAN", "program": "dft", "energy_above_hull_meV_per_atom": 81, "magnetic_order": "ferromagnetic"}, "notes_on_the_results": {"notes": ["No value is given. PBEsol loses its moments, so the response would be of another state than the ground state's. Either state may be the real one.", "The remaining notes are on the crystal's structure and ground state.", "Another structure of this formula, one from Alexandria in space group P2_1/m, lies 12 meV per atom below the crystal."]}, "run_times": {"this_property": ["PBEsol single point (4 atoms, 5×5×5 k-mesh, spin-polarised): 5 s on 4 vCPUs (Intel Xeon).", "PBEsol relaxation, 2 runs (4 atoms, spin-polarised, 5 steps): 14 s (8×8×8 k-mesh) and 16 s (15×15×15 k-mesh) on 4 vCPUs.", "Together these used 2.3 vCPU-minutes."]}}